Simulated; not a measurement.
{"title": "HF breaking the Si–Si dimer bond of (*Si)₂(*SiH)SiF, on Si(100)-(2×1), with one H on each dimer atom (doped with As)", "sort": "cleavage of a dimer bond", "process": "chemical etching, by neutral molecules or atoms in a vacuum, with no ions, light or solvent", "equation": "(*Si)₂(*SiH)SiF + HF(g) → (*Si)₂SiF₂ + *SiH₂", "notation": "A star marks an atom that is bound to the rest of the solid, a dot a dangling bond, and (g) one molecule or atom in the gas.", "surface": "Si(100)-(2×1), with one H on each dimer atom. As took the place of one Si atom below the surface, two bonds from the reacting atom. The cell is neutral. On the reacting Si atom, F took the place of H.", "molecules": ["HF, hydrogen fluoride"], "series": [{"series": "A molecule breaks one of a surface atom's bonds (the etchant: HF; the surface: Si(100)-(2×1), with one H on each dimer atom; the site: 1; the bond: to *SiH (a dimer bond); the atom's end groups: F; the atom's bonds to the solid: 3; the dopant: As)", "what_changes": "the proton's relay", "here": "none"}, {"series": "A molecule breaks one of a surface atom's bonds (the etchant: HF; the proton's relay: none; the surface: Si(100)-(2×1), with one H on each dimer atom; the site: 1; the atom's end groups: F; the atom's bonds to the solid: 3; the dopant: As; the kind of bond: one to the solid)", "what_changes": "the bond", "here": "to *SiH (a dimer bond)"}, {"series": "A molecule breaks one of a surface atom's bonds (the etchant: HF; the proton's relay: none; the surface: Si(100)-(2×1), with one H on each dimer atom; the site: 1; the bond: to *SiH (a dimer bond); the atom's end groups: F; the atom's bonds to the solid: 3)", "what_changes": "the dopant", "here": "As"}], "method": {"slab": "The slab was cut from the bulk crystal, with 7 atomic layers and an H-capped back. The lowest 2 layers and their H are held. For this record DFT relaxed all but the 32 held atoms of the slab's 80 (Si₅₅AsH₂₃F), in a periodic cell of 10.87 by 10.87 Å at 90° (1.18 nm²) that is 25 Å high. The cell's sides and the held atoms' places were set beforehand, with our DFT code, another plane-wave PAW code.", "dft": "Plane-wave PAW DFT in VASP 6.6.1, with a cutoff of 500 eV, a 2×2 mesh of k-points shifted from Γ by 0.5 and 0.5 of a step, Gaussian smearing of 0.01 eV and a dipole correction. Each gas is one molecule in a box, at the same cutoff. The PAW datasets are VASP's As_GW, F_GW_new, H_GW and Si, whose projectors are applied in real space on slabs. Structures were converged on r²SCAN+rVV10's own forces, to 0.03 eV/Å unless a doubt says otherwise, by our optimiser, in which a learned potential only chooses the next point. Each energy is then a single point from a fresh start, with its total moment held at a whole number. Where a closed shell on a slab had orbitals that polarise easily, or a narrow gap, a start with opposed moments was tried too, and a triplet if that won, if the gap was narrow or, in r²SCAN+rVV10, if one atom had filled and empty levels close together. A molecule with a small gap was tried at other total moments. Other methods began from r²SCAN+rVV10's moments, and on a slab kept an open shell's total. The lowest state is given, and that search can miss a lower one. The values in HSE06-D3(BJ), rev-vdW-DF2 and RPBE are such single points on r²SCAN+rVV10's structures, and not those methods' own minima or saddles. RPBE has no dispersion term, so can put a state that dispersion binds, as it does a large adsorbed molecule, far too high. Short launches in RPBE start each run, seed its spins, and print the charges of r²SCAN+rVV10's orbitals, which they then hold still. Their energies and forces, of which VASP can warn, aren't used. HSE06's exact exchange is on VASP's coarser grid (PRECFOCK = Fast), which by an estimate puts about 1% of such cases off by 0.02 to 0.05 eV, or over 10% of a small value.", "search": "Paths were searched with the potential PET-MAD (PET-MAD-S 1.6, learned from r²SCAN without spin), with D3(BJ) added. From 1 choice of reacting atoms it relaxed 97 poses with the bonds half made, tried to climb from 3 of them to saddles, and drove the bonds from 10 other starts, and found 11 paths, repeats included. 2 of the lowest paths were then tried in DFT. The record gives one that runs downhill from the gas if there is one, and otherwise the lowest, preferring those without side reactions. Each saddle has a negative curvature in DFT, and was followed down on both sides. A lower path, or another reaction altogether, may exist. Any barrier between the gas and the path's start wasn't searched for in DFT. Beside those counts, a second search from 21 new starts, with another learned potential, offered DFT one further path. The path that is given came from it. The lowest product was also sought by a second search, from new starts.", "zero_point_terms": "They are harmonic, from the vibrations of 10 atoms at and around the reacting bonds, with all the others held. DFT's are from central differences of 0.03 Å, which soften the turning of an X–H, so that a free H₂'s or HF's reads up to about 200i cm⁻¹. "}, "known_errors": ["Where 17 saddles from the same search were set against experiments, mostly for small molecules on silicon and metals, r²SCAN+rVV10's energy from the gas was off by 0.38 eV on average (70% of their mean size), and too low in 16. Against seven measured activation energies of eliminations from silanes, halodisilanes and germanes in the gas, r²SCAN+rVV10 with zero-point terms was off by 0.18 eV on average (8%), and missed our mark on the changes between like reactions (0.28 eV off, or about 100% of their mean size). On those molecules ωB97M-V (7%) and CCSD(T) (5%) met our marks. The highest step of one atom's removal didn't predict the measured activation energies of eight whole etches of Si and SiO₂, and missed our mark. Three of those, all by halogens or their atoms, had a stage for which no path to a stable product was found, and the other five were off by 0.8 eV on average (about 80%). These checks, and any counts of repeated searches, are from calculations in our DFT code, another code. The quickest 26 of 28 steps that were searched afresh in both codes had the same sort of outcome, though in one a search found only a part of the path. Their r²SCAN+rVV10 barriers and other energies differed by a mean 0.018 eV (under 2%), and by at most 0.05 eV but for two reaction energies (0.13 and 0.28 eV), whose searches probably found different products. The other 2 weren't compared.", "In a random 44 steps with a whole barrier, a harder search from another seed moved that by a mean 0.04 eV (3%), and lowered no highest saddle by over 0.05 eV, but in two it found only a barrier 0.3 or 0.5 eV (5 or 48%) higher. Of eight with a partial or stray path, it lowered one by 1.05 eV (75% of those barriers' mean). Of 11 with no barrier, it gave a saddle in one. ", "Energies are electronic ones, extrapolated to no smearing, with no zero-point, thermal or entropy terms and no spin–orbit coupling. They hold for this slab and coverage, and the slab's size wasn't varied for this case.", "One dopant atom in so small a slab is very heavy doping (about 2% of its Si atoms), with no depletion layer. Where its carrier leaves the band for the reacting site, the k-mesh is coarse: in our DFT code a finer one lowered two such barriers on B-doped Si by 0.09 eV (6%). "], "doubts": ["This is the flat monohydride, whereas a wafer that was last cleaned in HF is rougher and richer in H.", "Some of these results are doubtful; see the notes after them."], "reacting_bonds": {"mechanism_searched": "The reacting Si atom gains F, and the Si atom from which it parts gains H.", "site_and_mechanism": "directly", "bonds_to_form": ["Si49–F81", "Si52–H82"], "bonds_to_break": ["F81–H82", "Si49–Si52"]}, "outcome": "One saddle was found on the path.", "values": [{"quantity": "barrier", "definition": "The energy of the saddle less that of the adsorbed complex. The path itself starts 0.06 eV above the latter, and no barrier between those two was calculated.", "eV": {"r²SCAN+rVV10": 1.49, "HSE06-D3(BJ)": 1.59, "rev-vdW-DF2": 1.43, "RPBE": 1.52}, "agreement": "The slab's 3 methods with dispersion span 0.16 eV, or 11% of r²SCAN+rVV10's value.", "zero_point_term_to_add_eV": {"r²SCAN+rVV10": -0.1}}, {"quantity": "saddle's energy from the gas", "definition": "The energy of the saddle less that of the reactants apart. It's negative where the saddle lies below the gas's level.", "eV": {"r²SCAN+rVV10": 1.1, "HSE06-D3(BJ)": 1.26, "rev-vdW-DF2": 1.07, "RPBE": 1.45}, "agreement": "The slab's 3 methods with dispersion agree on the sign, and span 0.19 eV, or 17% of r²SCAN+rVV10's value. RPBE, without dispersion, has the same sign as r²SCAN+rVV10.", "zero_point_term_to_add_eV": {"r²SCAN+rVV10": -0.03}}, {"quantity": "reverse barrier", "definition": "The energy of the saddle less that of the path's end.", "eV": {"r²SCAN+rVV10": 2.55, "HSE06-D3(BJ)": 2.5, "rev-vdW-DF2": 2.36, "RPBE": 2.3}, "agreement": "The slab's 3 methods with dispersion span 0.19 eV, or 7% of r²SCAN+rVV10's value.", "zero_point_term_to_add_eV": {"r²SCAN+rVV10": -0.07}}, {"quantity": "adsorption energy", "definition": "The energy of the adsorbed complex less that of the reactants apart. It's negative where the gas binds, before it reacts. Only places near the reacting sites were searched.", "eV": {"r²SCAN+rVV10": -0.39, "HSE06-D3(BJ)": -0.33, "rev-vdW-DF2": -0.36, "RPBE": -0.07}, "agreement": "The slab's 3 methods with dispersion agree on the sign, and span 0.06 eV, or 15% of r²SCAN+rVV10's value. RPBE, without dispersion, has the same sign as r²SCAN+rVV10.", "zero_point_term_to_add_eV": {"r²SCAN+rVV10": 0.07}}, {"quantity": "reaction energy", "definition": "The energy of the path's end less that of the reactants apart. It's negative where the step releases energy. The product is the minimum in which this path ends, and may not be the lowest.", "eV": {"r²SCAN+rVV10": -1.45, "HSE06-D3(BJ)": -1.24, "rev-vdW-DF2": -1.29, "RPBE": -0.85}, "agreement": "The slab's 3 methods with dispersion agree on the sign, and span 0.21 eV, or 14% of r²SCAN+rVV10's value. RPBE, without dispersion, has the same sign as r²SCAN+rVV10.", "zero_point_term_to_add_eV": {"r²SCAN+rVV10": 0.03}}], "rate_constants": {"about": "log₁₀ of rates in s⁻¹ over one saddle at one site, by harmonic transition-state theory. Each takes its method's energies, and r²SCAN+rVV10's quantum vibrations of the atoms that the zero-point terms cover, with those under 50 cm⁻¹ raised to that. The spread is that of the methods with dispersion. It isn't the whole error, since tunnelling, other paths, anharmonic motion and the other atoms' entropy are left out. None is given where a barrier is too low for the theory, or from a molecule that the method binds by under 3kT. They haven't been checked against measurements, and aren't rates of growth or etching.", "tables": [{"of": "From the gas over the saddle. It's for a free site and an ideal gas at 1 Torr, and holds while adsorbed molecules mostly desorb again. None is given where they would mostly fill the site.", "rates": [{"celsius": 25, "log10_per_second": {"r²SCAN+rVV10": -14.7, "HSE06-D3(BJ)": -17.5, "rev-vdW-DF2": -14.2, "RPBE": -20.6}, "spread_in_decades": 3.3}, {"celsius": 250, "log10_per_second": {"r²SCAN+rVV10": -7.0, "HSE06-D3(BJ)": -8.6, "rev-vdW-DF2": -6.8, "RPBE": -10.4}, "spread_in_decades": 1.8}, {"celsius": 600, "log10_per_second": {"r²SCAN+rVV10": -2.8, "HSE06-D3(BJ)": -3.8, "rev-vdW-DF2": -2.7, "RPBE": -4.9}, "spread_in_decades": 1.1}]}, {"of": "From the adsorbed complex over the saddle. The molecule can desorb instead, so this doesn't rank gases by how readily they react.", "rates": [{"celsius": 25, "log10_per_second": {"r²SCAN+rVV10": -11.3, "HSE06-D3(BJ)": -12.9, "rev-vdW-DF2": -10.2, "RPBE": null}, "spread_in_decades": 2.7}, {"celsius": 250, "log10_per_second": {"r²SCAN+rVV10": -1.2, "HSE06-D3(BJ)": -2.1, "rev-vdW-DF2": -0.6, "RPBE": null}, "spread_in_decades": 1.5}, {"celsius": 600, "log10_per_second": {"r²SCAN+rVV10": 4.2, "HSE06-D3(BJ)": 3.7, "rev-vdW-DF2": 4.6, "RPBE": null}, "spread_in_decades": 0.9}]}, {"of": "Backwards from the path's end over the saddle.", "rates": [{"celsius": 25, "log10_per_second": {"r²SCAN+rVV10": -29.3, "HSE06-D3(BJ)": -28.5, "rev-vdW-DF2": -26.1, "RPBE": -25.2}, "spread_in_decades": 3.2}, {"celsius": 250, "log10_per_second": {"r²SCAN+rVV10": -11.1, "HSE06-D3(BJ)": -10.6, "rev-vdW-DF2": -9.2, "RPBE": -8.7}, "spread_in_decades": 1.9}, {"celsius": 600, "log10_per_second": {"r²SCAN+rVV10": -1.4, "HSE06-D3(BJ)": -1.1, "rev-vdW-DF2": -0.3, "RPBE": 0.1}, "spread_in_decades": 1.1}]}]}, "notes": ["A separate search over sites and conformers found no product of this equation alone that lies more than 0.05 eV below this path's.", "HSE06-D3(BJ)'s values, and any that build on them, are less sure for the surface before the step, the saddle, the path's end and the adsorbed complex, where r²SCAN+rVV10's gap is under 0.3 eV, since exact exchange on so few k-points can open a false gap."], "states": {"about": "All of these are r²SCAN+rVV10's, unless a key names another method. An atom's number is its place in the cell, and a bonded neighbour is any atom within about 1.3 times the sum of the covalent radii, which at a saddle can be a mere contact. Energies count from the surface before the step, with any arriving gas far away. An imaginary wavenumber is from DFT's curvature along a direction that the optimiser's model gave, so its size is roughly a lower limit. Stiff vibrations are the harmonic ones above 1300 cm⁻¹, of the atoms around the reacting bonds alone. An atom's moment is that within its Voronoi cell. A slab's gap and edges are those of the whole thin slab at its k-points, surface states and underside included, so they aren't the material's own. Those points omit Γ, so they can overstate even the slab's gap, and serve only to compare states. Where a molecule has no bound empty level, its LUMO is a state of its box. The dipole is the whole cell's, and is positive where its positive end is on top. Bader's charges are left out where their basins were doubtful, and on a slab with covalent bonds between like atoms, where their signs can mislead. Hirshfeld's are on another scale, and are usually several times smaller. ", "in_order": [{"state": "the surface before the step", "is": "a minimum", "lengths_Å": {"Si49–Si52": 2.4}, "stiff_vibrations_per_cm": [2157], "bonded_neighbours_Å": {"Si49": "F80 1.62, Si48 2.34, Si41 2.35, Si52 2.40", "Si52": "H75 1.49, Si43 2.34, Si44 2.35, Si49 2.40"}, "hirshfeld_charges_e": {"Si49": 0.17, "Si52": 0.06}, "moments_muB": {"cell": 1.0}, "gap_eV": {"r²SCAN+rVV10": 0.0, "HSE06-D3(BJ)": 0.0}, "dipole_e_Å": -0.07}, {"state": "the arriving gas", "is": "a molecule of HF", "lengths_Å": {"F81–H82": 0.92}, "stiff_vibrations_per_cm": [4055], "bonded_neighbours_Å": {"F81": "H82 0.92", "H82": "F81 0.92"}, "hirshfeld_charges_e": {"F81": -0.22, "H82": 0.22}, "homo_lumo_gap_eV": {"r²SCAN+rVV10": 9.72, "HSE06-D3(BJ)": 10.73}}, {"state": "the adsorbed complex", "is": "a minimum off the path, the lowest that was found with the gas whole, which may lie at another site", "energy_eV": -0.39, "lengths_Å": {"F81–H82": 0.94, "H82–F80": 1.72, "H82–Si49": 2.81}, "stiff_vibrations_per_cm": [2157, 3727], "bonded_neighbours_Å": {"Si49": "F80 1.65, Si48 2.33, Si41 2.35, Si52 2.39", "F80": "Si49 1.65", "F81": "H82 0.94", "H82": "F81 0.94"}, "hirshfeld_charges_e": {"Si49": 0.16, "F80": -0.17, "F81": -0.19, "H82": 0.15}, "moments_muB": {"cell": 1.0}, "gap_eV": {"r²SCAN+rVV10": 0.0, "HSE06-D3(BJ)": 0.0}, "dipole_e_Å": -0.05}, {"state": "the path's start", "is": "a minimum", "energy_eV": -0.33, "lengths_Å": {"Si49–F81": 3.38, "Si52–H82": 3.4, "F81–H82": 0.93, "Si49–Si52": 2.4}}, {"state": "the saddle", "is": "a saddle", "energy_eV": 1.1, "lengths_Å": {"Si49–F81": 2.0, "Si52–H82": 2.01, "F81–H82": 1.03, "Si49–Si52": 2.9}, "angles_deg": {"H82–F81–Si49": 83, "Si52–Si49–F81": 72, "F81–H82–Si52": 158, "Si49–Si52–H82": 47}, "imaginary_wavenumber_per_cm": 385, "stiff_vibrations_per_cm": [2063, 2228], "bonded_neighbours_Å": {"Si49": "F80 1.64, F81 2.00, Si48 2.32, Si41 2.33, Si52 2.90", "Si52": "H75 1.51, Si43 2.33, Si44 2.34, Si49 2.90", "F81": "H82 1.03, Si49 2.00", "H82": "F81 1.03"}, "hirshfeld_charges_e": {"Si49": 0.23, "Si52": 0.01, "F81": -0.09, "H82": 0.1}, "moments_muB": {"cell": 1.0}, "gap_eV": {"r²SCAN+rVV10": 0.0, "HSE06-D3(BJ)": 0.0}, "dipole_e_Å": 0.02}, {"state": "the path's end", "is": "a minimum", "energy_eV": -1.45, "lengths_Å": {"Si49–F81": 1.6, "Si52–H82": 1.48, "F81–H82": 2.37, "Si49–Si52": 4.14}, "stiff_vibrations_per_cm": [2158, 2241], "bonded_neighbours_Å": {"Si49": "F81 1.60, F80 1.61, Si48 2.33, Si41 2.34", "Si52": "H82 1.48, H75 1.49, Si43 2.34, Si44 2.35", "F81": "Si49 1.60", "H82": "Si52 1.48"}, "hirshfeld_charges_e": {"Si49": 0.32, "Si52": 0.12, "F81": -0.18, "H82": -0.07}, "moments_muB": {"cell": 1.0}, "gap_eV": {"r²SCAN+rVV10": 0.0, "HSE06-D3(BJ)": 0.06}, "dipole_e_Å": -0.06}]}, "structures": {"about": "Positions in Å of the reacting groups and the atoms that hold them, with the vacuum along +z. The minima and saddles are r²SCAN+rVV10's. The slab is periodic in its plane, so two bonded atoms may be printed a cell apart.", "the path's start": "Si41 4.13 6.75 13.72; Si43 4.00 1.41 13.70; Si44 6.75 4.13 13.73; Si48 1.41 3.99 13.70; Si49 3.24 4.89 14.83; Si52 4.93 3.20 14.89; H75 5.31 2.86 16.29; F80 2.87 5.33 16.37; F81 5.25 5.54 17.46; H82 4.33 5.52 17.30", "the saddle": "Si41 4.17 6.78 13.68; Si43 4.00 1.42 13.71; Si44 6.74 4.12 13.72; Si48 1.40 3.95 13.68; Si49 2.89 5.25 14.89; Si52 4.94 3.20 14.89; H75 5.52 2.70 16.19; F80 1.87 6.32 15.60; F81 3.35 4.85 16.79; H82 4.00 4.19 16.36", "the path's end": "Si41 4.13 6.82 13.70; Si43 4.02 1.39 13.72; Si44 6.80 4.10 13.72; Si48 1.37 4.00 13.69; Si49 2.64 5.50 14.93; Si52 5.57 2.58 15.02; H75 6.62 1.58 15.40; F80 1.63 6.55 15.60; F81 3.35 4.82 16.20; H82 5.03 3.16 16.27"}, "notes_on_the_results": {"doubts": ["In the surface before the step, the path's start, the saddle, the path's end and the adsorbed complex the slab has no gap over its k-points, as where a carrier spreads through it, so its total moment is only the one that was imposed. "]}, "run_times": ["r²SCAN+rVV10 relaxation in VASP, with the learned potential PET-MAD choosing the steps (80 atoms): 755 s on 16 vCPUs (AMD EPYC).", "r²SCAN+rVV10 single point in VASP, after a rough start in RPBE, 11 runs (80 to 82 atoms): 328 to 533 s each on 32 vCPUs (AMD EPYC, Intel Xeon).", "search for the step's paths with the learned potential PET-MAD and D3(BJ) (82 atoms): 2,064 s on 16 vCPUs (AMD EPYC).", "starts for a second search with the learned potential PET-MAD and D3(BJ) (82 atoms): 343 s on 8 vCPUs (AMD EPYC).", "searches for saddles and their ends with a learned potential, and not DFT (82 atoms): 27 s on one shared H100.", "single points on a second search's paths with the learned potential PET-MAD and D3(BJ) (82 atoms): 27 s on 4 vCPUs (AMD EPYC).", "r²SCAN+rVV10 relaxation in VASP, with the learned potential PET-MAD choosing the steps, 7 runs (80 to 82 atoms): 509 to 2,058 s each on 32 vCPUs (AMD EPYC, Intel Xeon).", "r²SCAN+rVV10 relaxation of a molecule in VASP, with the learned potential PET-MAD choosing the steps (2 atoms): 112 s on 8 vCPUs (AMD EPYC).", "r²SCAN+rVV10 single point of a molecule in VASP, after a rough start in RPBE (2 atoms): 94 s on 8 vCPUs (AMD EPYC).", "r²SCAN+rVV10 search for saddles and their ends in VASP, with the learned potential PET-MAD choosing the steps (82 atoms): 5,482 s on 32 vCPUs (AMD EPYC).", "search for the lowest product with the learned potential PET-MAD and D3(BJ) (82 atoms): 251 s on 16 vCPUs (AMD EPYC).", "first guesses at the step's saddles with the learned potential PET-MAD and D3(BJ) (82 atoms): 346 s on 16 vCPUs (AMD EPYC).", "relaxations with a learned potential, and not DFT (82 atoms): 16 s on one shared H100.", "checks of the proposed structures with the learned potential PET-MAD and D3(BJ) (82 atoms): 17 s on 8 vCPUs (AMD EPYC).", "rev-vdW-DF2 single point of a molecule in VASP, after a rough start in RPBE (2 atoms): 34 s on 8 vCPUs (AMD EPYC).", "RPBE single point of a molecule in VASP, after a rough start in RPBE (2 atoms): 20 s on 8 vCPUs (AMD EPYC).", "HSE06-D3(BJ) single point of a molecule in VASP, after a rough start in RPBE (2 atoms): 30 s on 8 vCPUs (AMD EPYC).", "rev-vdW-DF2 single point in VASP, after a rough start in RPBE, 4 runs (80 to 82 atoms): 402 to 668 s each on 16 vCPUs (AMD EPYC, Intel Xeon).", "RPBE single point in VASP, after a rough start in RPBE, 4 runs (80 to 82 atoms): 269 to 517 s each on 16 vCPUs (Intel Xeon).", "HSE06-D3(BJ) single point in VASP, after a rough start in RPBE, 4 runs (80 to 82 atoms): 776 to 1,111 s each on 32 vCPUs (AMD EPYC, Intel Xeon).", "r²SCAN+rVV10 force constants by finite differences in VASP, 4 runs (80 to 82 atoms): 5,427 to 10,917 s each on 32 vCPUs (AMD EPYC, Intel Xeon).", "r²SCAN+rVV10 force constants by finite differences in VASP (2 atoms): 263 s on 8 vCPUs (AMD EPYC)."]}